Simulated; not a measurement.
{"formula": "Rb2YbMgSb2", "space_group": "P-4m2", "property": "relaxed structure and formation energy", "method": {"name": "r²SCAN+rVV10", "program": "dft", "known_error": "On compounds with a large volume per atom in our tests, it missed measured formation enthalpies by 0.06 eV per atom and volumes by 1.7% on average. Its competing phases and elements may have used any of our builds. Put on one zero, their energies agreed within 0.13 meV per atom in nine of ten, but about one magnetic run in fifty ended in another state."}, "notes": ["A learned potential took the relaxation's first steps, and DFT finished it. No distortion of lower symmetry was looked for, except any that an order of spins or orbitals brings, so the crystal may be unstable against one.", "The values with spin–orbit coupling rest on a further run, with no atom moved. All the others leave it out.", "The hull is built from a list of measured and predicted phases of these elements, in the same method. Most of those were relaxed by a learned potential and then loosely by DFT, which in a few left the potential's cell as it was.", "The formation energy is relative to bcc Rb, fcc Yb, hcp Mg and rhombohedral Sb.", "Our list of phases has no other structure of this formula, so none was compared.", "r²SCAN binds trivalent Yb too weakly, by about 0.6 eV for each Yb atom beyond its usual error, and divalent YbCl₂ by 0.4, in our tests against measurement.", "Its two gaps alone don't show whether spin–orbit coupling has inverted the bands.", "With spin–orbit coupling a gap in r²SCAN+rVV10 is usually too narrow, unless the bands are inverted, so it needn't be nearer the real one than the gap without."], "caution": "Some of these results are doubtful; see the notes after them.", "values": {"formation_energy_eV_per_atom": -0.838, "energy_above_hull_meV_per_atom": 0, "cohesive_energy_eV_per_atom": 2.72, "band_gap_eV": 0.3, "gap_is_direct": false, "least_direct_gap_eV": 0.34, "density_g_per_cm3": 4.67, "volume_Å3_per_atom": 36.28, "magnetic_order": "none", "formation_energy_with_spin_orbit_eV_per_atom": -0.829, "band_gap_with_spin_orbit_eV": 0.11, "least_direct_gap_with_spin_orbit_eV": 0.14, "dimensions_of_bonding": 3, "is_polar": false, "nearest_neighbours_Å": {"Mg–Sb": 3.03, "Yb–Sb": 3.03, "Rb–Sb": 3.79}, "neighbours": {"Rb": "5 Sb (1 at 3.79 and 4 at 3.83 Å), 2 Yb at 3.97 Å, 2 Mg at 3.97 Å and 4 Rb at 4.30 Å", "Yb": "4 Sb at 3.03 Å, 4 Mg at 3.57 Å and 4 Rb at 3.97 Å", "Mg": "4 Sb at 3.03 Å, 4 Yb at 3.57 Å and 4 Rb at 3.97 Å", "Sb": "2 Yb at 3.03 Å, 2 Mg at 3.03 Å and 5 Rb (1 at 3.79 and 4 at 3.83 Å)"}, "lowest_mixture_of_other_formulas": [{"formula": "RbMgSb", "space_group": "P4/nmm", "share_of_atoms": 0.5, "formation_energy_eV_per_atom": -0.735, "structure_is_by_analogy": true}, {"formula": "RbYbSb", "space_group": "P4/nmm", "share_of_atoms": 0.5, "formation_energy_eV_per_atom": -0.921, "structure_is_by_analogy": true}], "energy_above_that_mixture_meV_per_atom": -10}, "structure": {"cell": {"a": 5.053, "c": 8.525}, "sites": [["Rb", "2g", 0, 0.5, 0.3593], ["Yb", "1a", 0, 0, 0], ["Mg", "1b", 0.5, 0.5, 0], ["Sb", "2g", 0, 0.5, 0.8039]], "relaxed_in": "r²SCAN+rVV10", "before_relaxation": {"source": "a calculated one from the Open Quantum Materials Database", "space_group": "P-4m2", "cell": {"a": 5.128, "c": 8.618}, "sites": [["Rb", "2g", 0, 0.5, 0.3564], ["Yb", "1a", 0, 0, 0], ["Mg", "1b", 0.5, 0.5, 0], ["Sb", "2g", 0, 0.5, 0.8025]]}}, "notes_on_the_results": {"notes": ["With a gap as narrow as this crystal's, r²SCAN+rVV10 can put the wrong valley lowest, as it does in Ge.", "No moments survive from a start with parallel spins.", "The band gap is indirect, from a point near k = (0.19, 0.19, 0.03) to Γ. The least direct gap lies at Γ. r²SCAN puts ytterbium's filled 4f states too high, so the real gap may be much wider than r²SCAN's. Here k is in the reciprocal axes of the conventional cell."]}, "run_times": {"relaxation_and_ground_state": ["The learned potential PET-MAD, first guess at the structure, which DFT may not use (6 atoms): 10 s on 4 vCPUs (AMD EPYC).", "r²SCAN+rVV10 single point, 4 runs (6 atoms): from 9 s (75 k-points, light settings) to 12 s (256 k-points) on 4 vCPUs (Intel Xeon), summing to 43 s.", "r²SCAN+rVV10 relaxation, 2 runs (6 atoms): 15 s (192 k-points, 2 steps) and 39 s (96 k-points, 6 steps) on 4 vCPUs (Intel Xeon).", "r²SCAN+rVV10 single point (6 atoms, 75 k-points, spin-polarised, light settings): 18 s on 4 vCPUs (Intel Xeon).", "r²SCAN+rVV10 single point with band energies, 2 runs (6 atoms, 100 k-points): 12 s (bands at 14 k-points) and 18 s (bands at 65 k-points) on 4 vCPUs (Intel Xeon).", "r²SCAN+rVV10+SOC single point with band energies, 2 runs (6 atoms, 75 k-points): 9 s (with a search for the band edges over many further k-points) and 11 s (bands at 13 k-points) on 16 vCPUs (Intel Xeon).", "Together these used 16 vCPU-minutes."]}}